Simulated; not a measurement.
{"formula": "Cu2TiSe3", "space_group": "C2/m", "property": "effective masses", "method": {"name": "r²SCAN without spin–orbit coupling or phonons, as the bare bands' conductivity masses, averaged over each edge's carriers at 300 K", "program": "The DFT code and BoltzTraP2 26.3.1"}, "notes": ["A carrier's mass is the harmonic mean over directions.", "The distance to the next band is the least at one k-point, among the states within 0.1 eV of the edge.", "Coordinates of k are in the reciprocal axes of the conventional cell.", "The remaining notes are on the crystal's structure and ground state.", "r²SCAN puts Cu's and Ag's filled d levels too high, so such a compound's gap is typically 0.6 to 1.1 eV too narrow, and can close."], "caution": "Some of these results are doubtful; see the notes after them.", "structure": {"cell": {"a": 18.724, "b": 3.758, "c": 6.691, "beta": 95.09}, "sites": [["Cu", "4i", 0.0418, 0, 0.1635], ["Cu", "4i", 0.2898, 0, 0.5626], ["Ti", "4i", 0.3532, 0, 0.9427], ["Se", "4i", 0.0901, 0, 0.8431], ["Se", "4i", 0.2448, 0, 0.2107], ["Se", "4i", 0.4172, 0, 0.6409]], "relaxed_in": "r²SCAN", "starting_structure": "a calculated one, made by putting other elements into a structure from the Materials Project or the Crystallography Open Database and relaxing it with the learned potential PET-OMat"}, "values": {"electron_mass_mₑ": 1.2, "electron_masses_by_direction_mₑ": {"along b": 0.62, "at 14° from [101]": 1.4, "at 29° from c": 8.5}, "electron_density_of_states_mass_mₑ": 2.7, "effective_density_of_conduction_states_at_300_K_per_cm3": 1.1e+20, "conduction_bottom_at": "near k = (0.33, 0, 0.33)", "distance_to_the_next_conduction_band_eV": 0.33, "hole_mass_mₑ": 0.66, "hole_masses_by_direction_mₑ": {"along b": 0.35, "at 7° from the normal to the ab plane": 0.98, "at 7° from a": 1.7}, "hole_density_of_states_mass_mₑ": 1.1, "effective_density_of_valence_states_at_300_K_per_cm3": 2.7e+19, "valence_top_at": "Γ", "distance_to_the_next_valence_band_eV": 0.02}, "ground_state": {"method": "r²SCAN", "program": "dft", "energy_above_hull_meV_per_atom": 0, "magnetic_order": "none"}, "notes_on_the_results": {"notes": ["HSE06 puts the conduction bottom at zone-boundary point k = (0, 0, 0.5), so the electrons' masses may differ from these.", "The gap of these bands, 0.33 eV, is well under HSE06's with spin–orbit coupling, 0.82, so their edges may be other states than the real ones, or have other shapes."], "on_the_method": {"known_error": "These bands' gap is far from HSE06's, which our tests don't cover, and a light band's mass can then be off by a factor of two or more."}}, "run_times": {"this_property": ["r²SCAN single point with band energies, 5 runs (12 atoms, 135 k-points): from 10 s (bands at 69 k-points) to 23 s (bands at 320 k-points) on 16 vCPUs (AMD EPYC), summing to 92 s.", "r²SCAN single point with band energies (12 atoms, 135 k-points, bands at 1 k-point): 21 s on 4 vCPUs (AMD EPYC).", "BoltzTraP2, band interpolation and Boltzmann transport (12 atoms, 7 bands, 541 irreducible k-points): 6 s on 4 vCPUs (Intel Xeon).", "Together these used 26 vCPU-minutes."]}}